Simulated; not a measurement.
{"film": "amorphous In–Ga oxide (In:Ga = 3:1)", "defect": "one N in place of an O", "series": "N atoms in place of O in amorphous In–Ga oxide (In:Ga = 3:1), from site to site", "method": "Plane-wave PAW DFT in our DFT code, at the one k-point (¼, ¼, ¼) and at the film's own fixed lattice. r²SCAN found the structures, with the middle of a smooth cutoff at 330 eV in the searches and then at 540 eV. HSE06, DD-PBE0 and HISS are single points at those structures, at 510 eV. DD-PBE0 has 1/ε∞ = 0.255 of exact exchange, by the film's calculated ε∞, and HISS is a double range-separated hybrid. An even number of electrons was relaxed without spin, and then tested for a lower magnetic state in r²SCAN, but not in the hybrids. \"HSE06, relaxed\" is no single point, but has each structure converged again in HSE06. At each charge DFT relaxed starting structures about the site. Where a first round of those gave a form of the wanted sort, with an even number of electrons, a learned potential proposed more. The lowest form of that sort was taken, which needn't be the lowest in the cell. Where hops were searched, it then settled, step by step, into any lower minimum that it reaches with its charge kept, either over less than 0.2 eV or, if that minimum is no hop away, by a way no higher than its lowest hop. The film wasn't annealed about it. At −1 it's the ion N³⁻ at the chosen O's site, or within 2.5 Å of it. At 0 that N has one hole, and at +1 it's bonded to a neighbouring O, wherever the two then lie. A lone N with two holes, or one that is bonded to several O, wasn't searched. A single hole counts as trapped if two atoms have at least 0.45 of its spin in r²SCAN, by Hirshfeld's moments. r²SCAN tends to spread a hole, and to distort the film too little about it. It may find none where a hybrid would, and the hybrids' single points may bind one too weakly. That, or a missed form, would make the correlation energy U too low. A formation energy has the Fermi level at the same method's conduction edge, counts N from ½N₂ and O from ½O₂ at rest, and has Kumagai and Oba's correction for a charge's images. A level (q/q′) is the Fermi level at which those charges' lowest forms tie. Unless they say otherwise, levels are counted from the same method's conduction edge in the perfect cell, with its atoms at rest, so a positive one is in the band. The valence edge is that cell's highest filled level, and a level under it means that the holes would rather be in the band. Two charges' forms may lie at different places, and what is calculated from both then includes the energy of that move. The edges are from a 2×2×2 mesh through Γ. Electrons that spread over more than a quarter of the atoms are the band's, and give no value. Atoms' charges and spins, lengths and harmonic wavenumbers are r²SCAN's, the last with all but the defect's own atoms held. A free energy adds the ideal gases, those atoms' modes and an O₂'s spin states, less the chosen O's three modes for each O of the film that those atoms include or replace, and no other change in the film's vibrations or edges. To see whether the glass itself had relaxed, each of r²SCAN's forms was undone and relaxed, which can miss a gain. A form one hop away wasn't, and may include one. It's the end of a hop that was recorded, and others may end lower. In, Ga and Zn count as bonded to O, F or N within 2.65, 2.35 and 2.5 Å, and to Cl within 0.35 more. Two anions are bonded within 2.1 Å, or 2.3 with Cl. A metal's count of O leaves out an added O₂. Its bond to O is broken or made if it passes that length by 0.15 Å on both sides. Coordinates are in Å from the middle of the defect's anions, or from the O that has most of a lone hole, as are a form's distances to the chosen site and to other forms. The film's change leaves out any atom that is added or taken out, with its bonds.", "film's_making": "The film is modelled by 8 cubic, periodic and stoichiometric cells of 180 atoms, with no surface and no hydrogen of their own. A learned potential cooled each from a melt, at 10 K/ps from 1,900 to 700 K, at no pressure. r²SCAN relaxed the cells to zero pressure, though a cube keeps a shear stress of about 1 GPa, and aged them: it put a vacancy (neutral, and +2) or a proton at each O, or a hydride beside each metal atom, relaxed, undid that and relaxed again, and kept any form that was over 0.04 eV lower with no O–O or metal–metal bond. A wider search can still find lower ones. A sputtered or ALD film isn't made so, and its structure may differ.", "known_errors": "At 30 sites of ten such defects in three compositions, r²SCAN's search was repeated with up to twice the starts and other random shakes. Of their 55 forms, 51 kept their energy within 0.05 eV. The other four differed by 0.3 to 0.5 eV (20 to 35% of r²SCAN's mean gap), two each way, so a search can miss a lower form. In cells four times as large, relaxed again in r²SCAN at the lower cutoff and with no new search, 55 formation energies moved by 0.13 eV, and 39 levels by 0.12 (root mean squares; both about 9% of that gap). Those of charged added O, of two holes and of two trapped electrons moved by up to 0.5. At the same structures, 16 r²SCAN levels differed in VASP by 0.04 eV, and 47 formation energies by 0.08 (root mean squares; 3 and 6% of that gap). From each method's conduction edge, 27 two-electron levels of added O, and of N, F or Cl in an O's place, lay on average 0.60 eV higher in r²SCAN than in the RPA with G₀W₀'s edge, and 0.42 higher in HSE06 (20 and 14% of G₀W₀'s gap). DD-PBE0's and HISS's differed from the RPA's by 2 and 4% of it (root mean squares).", "lab_check": "No energy or level of this defect in an amorphous film was compared with a measurement, so those and their trends with composition are unchecked. In crystals, the enthalpies of making Zn₃N₂, GaN and InN from their metals' oxides and N₂, with O₂ given off, were compared with measured ones, at 298 K and with r²SCAN's harmonic modes. HSE06's were 8% too low (0.39 eV for each N; a root mean square), which misses our bar of 0.2 eV, DD-PBE0's 8%, r²SCAN's 6% and HISS's 3%. HSE06's changes between metals were off by 22% of the measured changes, within our bar of 50%. In crystalline ZnO, the (0/−1) level's depth under the conduction edge was compared with a measured optical threshold. HSE06's was 45% too shallow (0.95 eV), which misses our bar of 0.3 eV, r²SCAN's 72%, DD-PBE0's 30% and HISS's 27%, though a threshold can overstate a level's depth. There HSE06 puts most of the neutral form's hole on N, as is observed. The level's change between oxides is unchecked. HSE06's gap of amorphous InGaZnO₄ is 21% under measured ones, and DD-PBE0's and HISS's are 8 to 9% over.", "cell": {"atoms": "In54 Ga18 O108", "side_Å": 13.28, "film's_density_g/cm³": 6.51}, "site": "cell 6, site 169 (In3), an O that was chosen at random, apart from its cell's others", "that_O_in_the_perfect_film": {"its_metals_(and_how_many_O_each_has)": "In at 2.14 Å (5 O), In at 2.19 Å (6 O), In at 2.28 Å (6 O)", "Bader_charge_e": -1.31, "electron's_potential_energy_over_the_mean_at_O_eV": 0.22, "atoms_within_3.5_Å_of_it_xyz": "O 0.00 0.00 0.00; In -0.36 1.00 1.86; In 2.15 -0.39 0.03; In -1.37 -1.61 -0.85; In 0.25 0.82 -2.53; O 1.97 -0.30 -2.05; O 1.60 -2.32 0.98; Ga 0.06 -2.20 2.05; O -1.49 -2.46 1.10; O 0.15 -0.66 3.06; O 0.37 -2.75 -1.46; O -2.37 1.32 1.60; O -1.25 -0.74 -2.84; O 2.74 1.68 0.05; O 0.60 2.81 1.45; O -3.36 -0.45 -0.61; O -1.55 1.98 -2.38; O 1.03 2.72 -1.93"}, "cell's_gap_eV": {"r²SCAN": 1.39, "HSE06": 2.37, "DD-PBE0": 3.1, "HISS": 3.29, "HSE06, relaxed": 2.41}, "calculated_static_permittivity_in_the_correction": 15.0, "charges": [{"charge": "+1", "starting_structures": "42", "it_is": "N bonded to an O", "bonds": ["O–N at 1.464 Å"], "its_anions": [{"atom": "O", "its_metals_(and_how_many_O_each_has)": "In at 2.10 Å (5 O), In at 2.23 Å (6 O)", "Bader_charge_e": -0.86}, {"atom": "N", "its_metals_(and_how_many_O_each_has)": "In at 2.09 Å (4 O), Ga at 2.10 Å (4 O), In at 2.14 Å (5 O)", "Bader_charge_e": -0.87}], "from_the_chosen_site_Å": 0.29, "film's_change": {"furthest_move": "O by 2.44 Å", "move_over_0.5_Å": "7 O and 1 In", "bonds_broken": "7 In–O and 1 Ga–O", "bonds_made": "8 In–O"}, "atoms_within_3.5_Å_xyz": "O -0.40 0.08 -0.60; N 0.41 -0.08 0.60; In -1.16 -1.80 -1.13; In -0.11 1.28 2.11; In 2.47 -0.20 0.05; Ga 0.32 -1.81 1.79; In 0.41 0.85 -2.53; O -1.20 -2.44 0.88; O 2.17 -0.24 -2.05; O -2.11 1.59 1.61; O 1.95 -2.27 0.84; O 0.55 -0.53 3.24; O -0.72 -0.97 -3.17; O 0.81 3.08 1.44", "its_own_atoms'_wavenumbers_cm⁻¹": [896, 640, 540, 444, 379, 269], "highest_filled_Kohn–Sham_level,_where_it's_over_the_valence_edge_and_lies_at_the_defect,_from_the_conduction_edge_eV": {"r²SCAN": -0.49, "HSE06": -1.38, "DD-PBE0": -2.11, "HISS": -2.21, "HSE06, relaxed": -1.38}, "formation_energy_eV": {"r²SCAN": 4.86, "HSE06": 4.76, "DD-PBE0": 5.1, "HISS": 5.24, "HSE06, relaxed": 4.74}, "of_which_the_images'_correction_in_r²SCAN_eV": 0.07, "to_add_for_a_free_energy_eV": {"against": "1 bar of N₂ and 0.2 bar of O₂", "100 °C": 0.0, "250 °C": 0.0}}, {"charge": "0", "starting_structures": "8, of which 2 shared their charge with a band, or had no bond to hold it", "its_anions": [{"atom": "N", "its_metals_(and_how_many_O_each_has)": "In at 2.18 Å (4 O), In at 2.22 Å (5 O), In at 2.28 Å (5 O)", "Bader_charge_e": -1.15, "spin": 0.8}], "atoms_with_at_least_0.1_of_the_hole's_spin": [{"atom": "N", "its_metals_(and_how_many_O_each_has)": "In at 2.18 Å (4 O), In at 2.22 Å (5 O), In at 2.28 Å (5 O)", "Bader_charge_e": -1.15, "spin": 0.8, "is_the_defect's_own_atom": true}], "from_the_chosen_site_Å": 0.12, "film's_change": {"furthest_move": "O by 0.31 Å"}, "atoms_within_3.5_Å_xyz": "N 0.00 0.00 0.00; In -0.35 1.07 1.86; In 2.20 -0.29 -0.06; In -1.36 -1.55 -0.96; In 0.31 0.85 -2.71; O 1.61 -2.24 0.91; Ga 0.08 -2.14 1.98; O 2.02 -0.24 -2.15; O -1.48 -2.40 1.02; O 0.19 -0.62 3.03; O 0.38 -2.74 -1.53; O -2.37 1.41 1.58; O 0.60 2.89 1.35; O 2.78 1.77 -0.03; O -1.02 -0.85 -3.04; O -1.52 1.93 -2.41; O -3.35 -0.36 -0.73", "formation_energy_eV": {"r²SCAN": 4.68, "HSE06": 4.72, "DD-PBE0": 4.73, "HISS": 4.82, "HSE06, relaxed": 4.7}}, {"charge": "−1", "starting_structures": "25", "it_is": "a nitride ion", "its_anions": [{"atom": "N", "its_metals_(and_how_many_O_each_has)": "In at 2.10 Å (3 O), In at 2.18 Å (5 O), In at 2.20 Å (5 O), In at 2.33 Å (5 O)", "Bader_charge_e": -1.55}], "from_the_chosen_site_Å": 0.21, "film's_change": {"furthest_move": "In by 0.21 Å"}, "atoms_within_3.5_Å_xyz": "N 0.00 0.00 0.00; In -0.35 0.91 1.86; In 2.13 -0.44 0.20; In -1.33 -1.64 -0.62; In 0.25 0.73 -2.19; O 2.04 -0.42 -1.90; O -1.32 -0.79 -2.67; O 1.61 -2.40 1.20; O 0.37 -2.85 -1.28; Ga 0.08 -2.24 2.26; O 2.77 1.63 0.24; O -1.47 -2.56 1.33; O 0.64 2.77 1.67; O 0.13 -0.67 3.23; O -2.38 1.31 1.94; O 1.05 2.69 -1.74; O -1.56 1.97 -2.25; O -3.39 -0.47 -0.39", "its_own_atoms'_wavenumbers_cm⁻¹": [605, 514, 377], "highest_filled_Kohn–Sham_level,_where_it's_over_the_valence_edge_and_lies_at_the_defect,_from_the_conduction_edge_eV": {"r²SCAN": -0.65, "HSE06": -1.46, "DD-PBE0": -2.19, "HISS": -2.24, "HSE06, relaxed": -1.53}, "formation_energy_eV": {"r²SCAN": 4.41, "HSE06": 4.2, "DD-PBE0": 3.9, "HISS": 4.05, "HSE06, relaxed": 4.16}, "of_which_the_images'_correction_in_r²SCAN_eV": 0.1, "to_add_for_a_free_energy_eV": {"against": "1 bar of N₂ and 0.2 bar of O₂", "100 °C": -0.04}}], "between_the_charges'_forms_in_r²SCAN_Å": {"+1 and 0": 0.3, "+1 and −1": 0.4, "0 and −1": 0.3}, "levels_from_the_conduction_edge_eV": {"(+1/−1)": {"r²SCAN": -0.23, "HSE06": -0.28, "DD-PBE0": -0.6, "HISS": -0.6, "HSE06, relaxed": -0.29}, "(+1/0)": {"r²SCAN": -0.18, "HSE06": -0.04, "DD-PBE0": -0.37, "HISS": -0.43, "HSE06, relaxed": -0.04}, "(0/−1)": {"r²SCAN": -0.27, "HSE06": -0.52, "DD-PBE0": -0.83, "HISS": -0.77, "HSE06, relaxed": -0.54}}, "those_levels_over_the_valence_edge_eV": {"(+1/−1)": {"r²SCAN": 1.16, "HSE06": 2.09, "DD-PBE0": 2.51, "HISS": 2.69, "HSE06, relaxed": 2.12}, "(+1/0)": {"r²SCAN": 1.2, "HSE06": 2.33, "DD-PBE0": 2.74, "HISS": 2.86, "HSE06, relaxed": 2.37}, "(0/−1)": {"r²SCAN": 1.12, "HSE06": 1.85, "DD-PBE0": 2.28, "HISS": 2.52, "HSE06, relaxed": 1.87}}, "correlation_energy_U,_the_second_electron's_level_less_the_first's_eV": {"r²SCAN": -0.09, "HSE06": -0.48, "DD-PBE0": -0.46, "HISS": -0.34, "HSE06, relaxed": -0.5}, "stablest_of_these_charges_at_the_conduction_edge,_before_any_hop": {"r²SCAN": "−1", "HSE06": "−1", "DD-PBE0": "−1", "HISS": "−1", "HSE06, relaxed": "−1"}, "those_methods_agree_on_it": true, "formation_energy_of_this_site's_bare_vacancy,_before_any_settling_elsewhere,_by_charge_eV": {"+2": {"r²SCAN": 2.91, "HSE06": 2.95, "DD-PBE0": 3.61, "HISS": 3.95, "HSE06, relaxed": 3.01}, "0": {"r²SCAN": 3.58, "HSE06": 3.26, "DD-PBE0": 3.29, "HISS": 3.64, "HSE06, relaxed": 3.26}}, "energy_of_filling_it_from_½N₂,_with_electrons_at_the_conduction_edge_eV": {"from charge 0 to −1": {"r²SCAN": 0.83, "HSE06": 0.94, "DD-PBE0": 0.61, "HISS": 0.41, "HSE06, relaxed": 0.9}, "from charge +2 to −1": {"r²SCAN": 1.5, "HSE06": 1.25, "DD-PBE0": 0.29, "HISS": 0.1, "HSE06, relaxed": 1.15}}, "note_on_the_runs": "A run of rough relaxations has up to four, with the time of all and the steps of the longest.", "run_times": ["rough r²SCAN relaxations of a search, in our DFT code, 36 runs (180 atoms): 100 to 2,479 s each on 4 vCPUs (AMD EPYC, Intel Xeon).", "relaxations with a learned potential, and not DFT, 2 runs (180 atoms): 7 to 8 s each on one shared H100.", "r²SCAN relaxation and single point, in our DFT code, 4 runs (180 atoms): 277 to 385 s each on 8 vCPUs (AMD EPYC, Intel Xeon).", "single points in HSE06, DD-PBE0, HISS, with the search for lower states, in our DFT code, 3 runs (180 atoms): 53 to 124 s each on one H100.", "HSE06 relaxation and single point, in our DFT code, 3 runs (180 atoms): 27 to 61 s each on one H100.", "r²SCAN force constants by finite differences, in our DFT code, 3 runs (180 atoms): 348 to 636 s each on 8 vCPUs (AMD EPYC, Intel Xeon).", "the molecule N₂ in each method, with its modes, in our DFT code (2 atoms): 208 s on 8 vCPUs (AMD EPYC 9755).", "the molecule O₂ in each method, in our DFT code (2 atoms): 43 s on one H200.", "rough r²SCAN relaxations of a search, in our DFT code (180 atoms): 71 s on 8 vCPUs (AMD EPYC).", "single points in HSE06, DD-PBE0, HISS, with the search for lower states, in our DFT code (180 atoms): 37 s on one H200.", "HSE06 relaxation and single point, in our DFT code (180 atoms): 20 s on one H200.", "single points in r²SCAN, HSE06, DD-PBE0, HISS, with the search for lower states, in our DFT code (180 atoms): 144 s on one H200.", "single points in HSE06, with the search for lower states, in our DFT code (180 atoms): 40 s on one H200."]}